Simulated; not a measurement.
{"formula": "Pt3Ag4", "space_group": "C2/m", "property": "Bader charges", "method": {"name": "r²SCAN, with Bader's analysis of the density", "program": "our DFT code", "known_error": "In our tests on over 100 crystals, our DFT code's and VASP's mean charges of an element differed by 0.01 e in the median, and by about 0.3 e at most, in perchlorates, where our DFT code's match a calculation with all the electrons."}, "notes": ["Sites are numbered by element in the order of the structure's list, and are given only where an element's atoms differ by 0.05 e or more.", "A Bader charge is not an oxidation state: in a salt it's usually smaller, and in an alloy it also counts how the atoms share the space.", "Our own script averages the atoms' charges, and gives any maximum of the density on a bond between two like atoms of a non-metal or metalloid to those atoms.", "Electrons between the atoms, as in an electride, count as an atom's unless the density has a maximum there.", "The values leave out spin–orbit coupling."], "values": {"mean_charges_e": {"Pt": -0.24, "Ag": 0.18}, "charges_of_unlike_sites_e": {"Pt1": -0.19, "Pt2": -0.27}, "mean_basin_volumes_Å3": {"Pt": 17.5, "Ag": 15.3}}, "structure": {"cell": {"a": 12.488, "b": 2.805, "c": 6.96, "beta": 110.84}, "sites": [["Pt", "2a", 0, 0, 0], ["Pt", "4i", 0.4306, 0, 0.2715], ["Ag", "4i", 0.1403, 0, 0.4386], ["Ag", "4i", 0.2845, 0, 0.8519]], "relaxed_in": "r²SCAN", "starting_structure": "a calculated one from the Alexandria database"}, "ground_state": {"method": "r²SCAN", "program": "our DFT code", "energy_above_hull_meV_per_atom": 30, "magnetic_order": "none"}, "run_times": {"this_property": ["Our DFT code, r²SCAN single point with Bader charges (7 atoms, 875 k-points): 12 s on 16 vCPUs (AMD EPYC)."]}}